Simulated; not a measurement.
{"material": "amorphous SiO₂/largely crystalline HfO₂ with an oxide layer of 75% Na and 25% In", "family": "dipole layers between amorphous silica and largely crystalline hafnia", "design": {"dopant": "In", "codopant": "Na", "share": 75}, "added_cations_1e14_per_cm2": {"In": 1.81, "Na": 5.44}, "method": "Learned potentials made this structure. NEP89 quenched the two films, and PET-MAD relaxed them, and then, with every mass set to 25 u, melted the middle of the stack at 5000 K, held it at 3200 K for 4.5 ps, cooled it to 1400 K in 9 ps and then to 100 K, and relaxed it. r²SCAN at 500 eV (PAW, Γ point, dipole correction) then relaxed it for up to 12 steps, towards 0.12 eV/Å. Atoms tagged 0 stayed where the potentials put them, and those tagged 2 moved as one body. The undoped stacks' and crystalline oxides' values were calculated beforehand in the DFT code, with the same PAW files. A threshold shift is the vacuum step of a blank, which is the same stack with a layer of HfO₂, less this stack's.", "check_against_measurements": "This method missed its check: for six elements, differences between mean shifts were 0.32 V off, where 0.25 was allowed and predicting no change gives 0.44. That supports a large change's direction, and not its size. The other quantities are unchecked. No measured shift was compared for In. No measured shift was compared for Na.", "limits": "There is no silicon channel, gate metal or fixed charge, and the layer was put at the interface by hand. The potentials have no explicit long-range electrostatics. PET-MAD's energies favour large dipoles more than r²SCAN's do, so it probably exaggerates differences between layers. The slab's free faces can set its gap. The melt's height is fixed by an assumed volume for each oxide, which the added thickness mostly repeats.", "note": "This is one small glass. Its step scatters from glass to glass by 0.6 to 1.2 V, depending on the layer, so only the mean of many is a prediction. A state's shares are as the DFT code divides it among the atoms, and another division would give other shares.", "zero_of_the_shifts": "The blank only adds HfO₂ to HfO₂, which should shift nothing, yet its vacuum step lies 0.26 ± 0.05 V from that of the stack with no layer, for an unknown cause. So the zero of these shifts is unsure by about that much, and those from the blank were mostly more negative than the measured ones.", "threshold_shift_of_all_cells_V": {"mean": -1.382, "standard_error": 0.087, "cells": 126, "mean_from_the_stack_with_no_layer": -1.115}, "r2SCAN": {"vacuum_step_hafnia_less_silica_eV": 0.085, "slab_gap_eV": 3.622, "highest_filled_state_shares": {"O": 0.96, "Si": 0.0, "Hf": 0.04, "Na": 0.0, "In": 0.0}, "lowest_empty_state_shares": {"O": 0.55, "Si": 0.07, "Hf": 0.02, "Na": 0.14, "In": 0.21}, "threshold_shift_V": -1.187, "largest_force_left_eV_per_angstrom": 0.028, "dopants": {"In": {"effective_coordination_number": 4.81, "oxygen_bond_angstrom": 2.124, "share_of_its_oxygens_on_Si": 0.5, "share_of_its_oxygens_on_Hf": 0.62}, "Na": {"effective_coordination_number": 4.02, "oxygen_bond_angstrom": 2.398, "share_of_its_oxygens_on_Si": 0.73, "share_of_its_oxygens_on_Hf": 0.45}}, "Si_O_Si_bridges": 41, "oxygens_on_one_Si": 14, "O_O_bonds": 0}, "structure_from_the_learned_potentials": {"cell_angstrom": [10.5, 10.5, 28.0], "elements": "O Si O Si O O Si Si O Si O Si O O O O Si O O O O Si Si O O O Si O O O O O Si O O O O Si O O O O Si O O Si Si Si O O O Si O O Si O O O O O O Si Si O O O O O Si Si Si Si O O O O O Hf O Hf O Hf O O O O Hf O O O Hf O O O Hf Hf O O O O O Hf O O O Hf O O O O O Hf Hf Hf Hf Hf Hf O O Hf O O O O Hf Hf O Hf O O Hf O Hf O O O O Hf Hf Hf O O O O O Na Na Na O In Na Na O O O In O Na", "tags": "11000111100000111010100001100110101010001001010000001100100111111111110012121112111122121221121111122122122212211212212221221212222211112212121111111111111111", "positions_angstrom": [[0.837, 3.571, 10.775], [7.221, 3.702, 10.74], [5.775, 4.204, 5.374], [0.482, 7.724, 6.017], [7.397, 4.171, 7.383], [0.028, 5.368, 12.464], [5.559, 9.04, 10.951], [2.396, 3.816, 11.141], [6.505, 3.135, 12.048], [7.151, 4.893, 5.937], [1.87, 5.605, 8.252], [2.647, 4.184, 8.263], [4.549, 8.046, 6.275], [10.038, 4.964, 7.248], [6.91, 2.673, 9.487], [5.514, 7.416, 10.668], [6.426, 6.6, 9.595], [0.224, 9.252, 5.472], [7.752, 7.528, 9.35], [6.677, 8.81, 7.388], [5.936, 9.21, 12.467], [1.114, 0.074, 5.925], [10.056, 5.0, 5.617], [2.691, 8.866, 8.178], [0.391, 0.531, 7.293], [1.929, 4.114, 14.081], [1.54, 5.471, 13.182], [0.072, 7.45, 7.592], [1.223, 1.496, 5.144], [10.246, 5.795, 9.794], [8.85, 9.55, 15.213], [8.544, 4.627, 5.113], [2.638, 9.633, 9.616], [0.797, 4.043, 5.137], [0.454, 0.416, 12.112], [3.434, 2.932, 5.428], [6.618, 9.792, 9.88], [5.918, 7.465, 6.906], [4.088, 4.281, 7.527], [10.306, 6.548, 5.135], [4.452, 2.966, 14.335], [8.363, 1.619, 7.478], [0.286, 5.98, 8.273], [3.163, 3.702, 9.732], [2.669, 10.062, 5.978], [7.31, 5.895, 15.371], [9.507, 0.617, 8.101], [7.537, 9.067, 8.733], [5.611, 6.534, 8.198], [2.092, 7.518, 5.965], [8.942, 9.605, 8.205], [4.738, 3.371, 6.331], [6.659, 5.184, 10.317], [10.0, 0.92, 9.632], [7.131, 2.637, 7.868], [1.788, 3.089, 7.39], [8.795, 3.921, 10.988], [5.706, 2.26, 7.101], [6.842, 6.506, 5.969], [3.03, 2.708, 12.127], [2.197, 0.728, 9.788], [0.716, 0.32, 10.579], [2.935, 2.818, 13.8], [6.401, 4.896, 14.459], [5.036, 9.225, 15.466], [4.064, 9.57, 10.446], [9.827, 1.127, 16.869], [1.235, 9.156, 10.334], [1.877, 9.23, 18.192], [10.189, 4.7, 11.013], [1.808, 2.898, 5.753], [3.081, 8.616, 6.613], [2.544, 5.272, 11.86], [1.919, 9.049, 22.883], [3.604, 3.274, 17.194], [5.419, 9.047, 22.879], [5.429, 5.483, 19.189], [0.061, 6.827, 18.773], [6.62, 5.943, 16.902], [3.67, 2.649, 22.445], [1.832, 2.721, 18.9], [3.651, 1.748, 18.697], [5.377, 0.256, 19.258], [3.691, 5.783, 17.177], [3.672, 4.119, 21.055], [7.172, 4.118, 21.064], [6.591, 2.872, 14.108], [1.928, 6.606, 22.828], [3.312, 8.688, 17.549], [0.169, 4.122, 21.067], [7.169, 2.645, 22.45], [1.795, 7.993, 19.275], [5.406, 7.993, 18.924], [8.919, 6.605, 22.835], [5.313, 4.339, 17.494], [10.438, 1.866, 18.628], [4.085, 0.666, 17.096], [7.062, 0.409, 17.241], [6.771, 3.179, 16.564], [1.923, 3.797, 22.875], [7.174, 1.392, 20.864], [5.431, 9.535, 17.535], [3.678, 6.647, 20.869], [0.162, 1.396, 20.869], [7.154, 8.47, 17.203], [5.422, 5.236, 21.352], [0.167, 9.367, 21.07], [7.172, 6.645, 20.873], [8.765, 5.234, 15.728], [3.668, 9.367, 21.063], [8.918, 3.796, 22.883], [8.858, 3.297, 16.365], [1.926, 4.419, 17.562], [3.671, 7.898, 22.456], [3.659, 6.953, 18.821], [0.169, 7.9, 22.463], [8.92, 5.237, 21.359], [1.993, 0.143, 19.024], [5.421, 1.353, 22.815], [7.17, 7.897, 22.459], [3.668, 1.392, 20.864], [8.679, 2.9, 18.536], [7.172, 9.364, 21.065], [5.421, 6.603, 22.829], [8.909, 9.755, 17.207], [0.168, 2.649, 22.453], [9.044, 8.104, 18.59], [5.42, 10.481, 21.346], [0.172, 6.648, 20.878], [8.918, 9.048, 22.887], [1.918, 10.484, 21.352], [5.417, 3.795, 22.876], [7.253, 6.973, 18.651], [2.428, 1.404, 14.396], [5.433, 2.83, 18.908], [8.892, 5.658, 19.194], [1.918, 1.357, 22.82], [8.918, 10.484, 21.353], [7.102, 1.643, 18.775], [1.923, 5.238, 21.353], [1.995, 5.443, 19.281], [8.916, 1.354, 22.826], [8.528, 2.612, 14.543], [8.939, 0.352, 19.201], [6.192, 0.906, 14.26], [10.199, 7.057, 15.331], [6.064, 6.422, 12.76], [4.544, 1.682, 10.593], [7.368, 7.242, 14.501], [6.918, 9.335, 14.446], [10.267, 0.899, 14.3], [3.255, 7.425, 15.544], [0.257, 3.444, 17.069], [0.564, 9.123, 17.276], [1.659, 6.852, 13.928], [4.279, 0.694, 15.057], [0.804, 6.111, 17.098], [0.987, 8.666, 12.571]]}, "structure_after_r2SCAN": {"cell_angstrom": [10.5, 10.5, 28.0], "elements": "O Si O Si O O Si Si O Si O Si O O O O Si O O O O Si Si O O O Si O O O O O Si O O O O Si O O O O Si O O Si Si Si O O O Si O O Si O O O O O O Si Si O O O O O Si Si Si Si O O O O O Hf O Hf O Hf O O O O Hf O O O Hf O O O Hf Hf O O O O O Hf O O O Hf O O O O O Hf Hf Hf Hf Hf Hf O O Hf O O O O Hf Hf O Hf O O Hf O Hf O O O O Hf Hf Hf O O O O O Na Na Na O In Na Na O O O In O Na", "tags": "11000111100000111010100001100110101010001001010000001100100111111111110012121112111122121221121111122122122212211212212221221212222211112212121111111111111111", "positions_angstrom": [[0.706, 3.683, 10.722], [7.08, 3.754, 10.726], [5.775, 4.204, 5.374], [0.482, 7.724, 6.017], [7.397, 4.171, 7.383], [-0.176, 5.516, 12.388], [5.489, 9.173, 10.84], [2.248, 3.98, 11.114], [6.251, 3.194, 11.959], [7.151, 4.893, 5.937], [1.87, 5.605, 8.252], [2.647, 4.184, 8.263], [4.549, 8.046, 6.275], [10.038, 4.964, 7.248], [6.888, 2.706, 9.469], [5.428, 7.545, 10.592], [6.372, 6.655, 9.613], [0.224, 9.252, 5.472], [7.723, 7.55, 9.384], [6.677, 8.81, 7.388], [5.748, 9.406, 12.36], [1.114, 0.074, 5.925], [10.056, 5.0, 5.617], [2.691, 8.866, 8.178], [0.391, 0.531, 7.293], [1.696, 4.452, 14.055], [1.322, 5.736, 13.07], [0.072, 7.45, 7.592], [1.223, 1.496, 5.144], [10.138, 5.848, 9.742], [8.563, 9.843, 14.981], [8.544, 4.627, 5.113], [2.588, 9.738, 9.554], [0.797, 4.043, 5.137], [0.45, 0.605, 12.059], [3.434, 2.932, 5.428], [6.62, 9.858, 9.822], [5.918, 7.465, 6.906], [4.088, 4.281, 7.527], [10.306, 6.548, 5.135], [4.146, 3.224, 14.358], [8.363, 1.619, 7.478], [0.286, 5.98, 8.273], [3.096, 3.77, 9.761], [2.669, 10.062, 5.978], [6.983, 6.16, 15.12], [9.507, 0.617, 8.101], [7.537, 9.067, 8.733], [5.611, 6.534, 8.198], [2.092, 7.518, 5.965], [8.942, 9.605, 8.205], [4.738, 3.371, 6.331], [6.533, 5.237, 10.311], [9.961, 0.996, 9.607], [7.131, 2.637, 7.868], [1.788, 3.089, 7.39], [8.65, 3.982, 10.996], [5.706, 2.26, 7.101], [6.842, 6.506, 5.969], [2.82, 2.924, 12.171], [2.15, 0.838, 9.692], [0.708, 0.452, 10.533], [2.637, 3.112, 13.827], [6.056, 5.166, 14.216], [4.652, 9.478, 15.259], [4.028, 9.727, 10.326], [9.485, 1.48, 16.629], [1.195, 9.284, 10.304], [1.486, 9.612, 17.933], [10.028, 4.778, 10.973], [1.808, 2.898, 5.753], [3.081, 8.616, 6.613], [2.346, 5.474, 11.766], [1.525, 9.451, 22.611], [3.232, 3.646, 16.956], [5.026, 9.449, 22.606], [5.035, 5.866, 18.907], [-0.312, 7.204, 18.506], [6.29, 6.26, 16.642], [3.276, 3.051, 22.173], [1.476, 3.131, 18.679], [3.288, 2.143, 18.441], [5.015, 0.65, 18.996], [3.328, 6.162, 16.907], [3.278, 4.521, 20.782], [6.778, 4.52, 20.791], [6.278, 3.091, 14.064], [1.534, 7.008, 22.555], [2.932, 9.078, 17.318], [-0.225, 4.524, 20.794], [6.775, 3.047, 22.177], [1.398, 8.394, 19.027], [5.033, 8.365, 18.674], [8.525, 7.007, 22.562], [4.941, 4.704, 17.228], [10.124, 2.221, 18.396], [3.738, 1.024, 16.871], [6.703, 0.766, 16.978], [6.438, 3.492, 16.307], [1.529, 4.199, 22.602], [6.78, 1.794, 20.591], [5.067, 9.896, 17.321], [3.284, 7.049, 20.596], [-0.232, 1.798, 20.596], [6.784, 8.823, 16.923], [5.028, 5.638, 21.079], [-0.227, 9.769, 20.797], [6.778, 7.047, 20.6], [8.438, 5.513, 15.46], [3.274, 9.769, 20.79], [8.524, 4.198, 22.61], [8.559, 3.598, 16.153], [1.565, 4.804, 17.301], [3.277, 8.3, 22.183], [3.272, 7.337, 18.56], [-0.225, 8.302, 22.19], [8.526, 5.639, 21.086], [1.564, 0.548, 18.734], [5.027, 1.755, 22.543], [6.776, 8.299, 22.187], [3.274, 1.794, 20.591], [8.344, 3.255, 18.283], [6.778, 9.766, 20.792], [5.027, 7.005, 22.556], [8.555, 10.115, 16.974], [-0.226, 3.051, 22.181], [8.668, 8.48, 18.342], [5.027, 10.883, 21.074], [-0.222, 7.05, 20.605], [8.524, 9.45, 22.615], [1.524, 10.886, 21.079], [5.023, 4.197, 22.603], [6.881, 7.333, 18.387], [2.033, 1.729, 14.381], [5.082, 3.216, 18.632], [8.507, 6.04, 18.912], [1.524, 1.759, 22.547], [8.524, 10.886, 21.08], [6.745, 2.018, 18.509], [1.529, 5.64, 21.08], [1.608, 5.851, 19.004], [8.522, 1.756, 22.554], [8.221, 2.854, 14.353], [8.562, 0.724, 18.936], [5.812, 1.133, 14.042], [9.778, 7.41, 15.089], [5.509, 6.745, 12.733], [4.509, 1.792, 10.98], [7.059, 7.516, 14.271], [6.602, 9.591, 14.338], [10.014, 1.19, 14.2], [2.868, 7.818, 15.35], [-0.058, 3.776, 16.81], [0.192, 9.485, 16.994], [1.407, 7.16, 13.727], [3.904, 0.911, 14.849], [0.423, 6.483, 16.826], [0.66, 8.901, 12.528]]}, "run_times": ["melt and quench of 2 cells with the learned potential PET-MAD, 64 runs (158 atoms): 2,750 to 7,012 s each on 4 vCPUs (AMD EPYC, Intel Xeon).", "r²SCAN relaxation, 126 runs (158 atoms): 117 to 786 s each on 16 vCPUs (AMD EPYC, Intel Xeon).", "HSE06 single point, 4 runs (158 atoms): 365 to 646 s each on 16 vCPUs (AMD EPYC)."]}